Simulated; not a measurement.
{"formula": "Fe2GaAl", "space_group": "I4/mmm", "property": "Bader charges", "method": {"name": "r²SCAN, with Bader's analysis of the density", "program": "our DFT code", "known_error": "In our tests on over 100 crystals, our DFT code's and VASP's mean charges of an element differed by 0.01 e in the median, and by about 0.3 e at most, in perchlorates, where our DFT code's match a calculation with all the electrons."}, "notes": ["A Bader charge is not an oxidation state: in a salt it's usually smaller, and in an alloy it also counts how the atoms share the space.", "Our own script averages the atoms' charges, and gives any maximum of the density on a bond between two like atoms of a non-metal or metalloid to those atoms.", "Electrons between the atoms, as in an electride, count as an atom's unless the density has a maximum there.", "The remaining notes are on the crystal's structure and ground state.", "r²SCAN puts the magnetic metals Cr, Fe and Co too low in energy beside many of their compounds, so one that has been made can seem unstable, most of all where that element is among its competing phases.", "r²SCAN can give a metal moments that are too large, or that the real one lacks, and can choose the wrong order."], "structure": {"cell": {"a": 4.397, "c": 5.322}, "sites": [["Fe", "4d", 0, 0.5, 0.25], ["Ga", "2a", 0, 0, 0], ["Al", "2b", 0, 0, 0.5]], "relaxed_in": "r²SCAN", "starting_structure": "a calculated one from the Alexandria database"}, "values": {"mean_charges_e": {"Fe": -0.53, "Ga": -0.35, "Al": 1.42}, "mean_basin_volumes_Å3": {"Fe": 14.5, "Ga": 14.6, "Al": 7.8}}, "ground_state": {"method": "r²SCAN", "program": "our DFT code", "energy_above_hull_meV_per_atom": 80, "magnetic_order": "antiferromagnetic"}, "notes_on_the_results": {"notes": ["The remaining notes are on the crystal's structure and ground state.", "The crystal's relaxation began in space group Fm-3m with 4 atoms in the primitive cell, and didn't keep that symmetry.", "Another structure of this formula, one built by analogy with a form of Co₂GaAl, in space group P4/mmm, lies 6 meV per atom below the crystal."]}, "run_times": {"this_property": ["Our DFT code, r²SCAN single point with Bader charges (8 atoms, 864 k-points, spin-polarised): 41 s on 4 vCPUs (AMD EPYC)."]}}